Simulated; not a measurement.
{"formula": "NpPN", "space_group": "Cmcm", "property": "orbital make-up of the electronic states", "method": {"name": "r²SCAN, with Löwdin's projections of the states", "program": "our DFT code", "known_error": "In our tests on 61 crystals, our DFT code and VASP agreed within 0.05 eV on a centre and 1 point on a share nine times in ten, but another choice of orbitals often changes a share by 10 to 60% of itself, and typically moves a centre by 0.1 eV, or by 0.3 for an early metal's d and 0.7 for a metal's p."}, "notes": ["Our DFT code projects the states on free atoms' orbitals, made orthogonal by Löwdin's method, and our own script averages over energy, so counts and shares are approximate.", "A shell's centre is the mean energy of the middle 80% of its filled states, over all its element's atoms, and its marks are the means around their 10% and 90% points. Its count includes its share of the bonds, so a formally empty shell has one too.", "What a shell has below the lowest energy that is counted, as in the 2s bands of N, O and F, is left out, so its count can be short.", "Energies are from the Fermi level, and states are counted down to −12 eV. A shell may have gaps between its marks, so its centre is a mean and needn't be a level. Weight in a distant band can pull a mark far out, and the centre too.", "In reality the 5f states of Np are much changed by spin–orbit coupling and by correlation, which are left out, so their figures are only a rough guide.", "Densities of states are of both spins, and are converged to about 5%, except beside narrow peaks and in dips. Those at the Fermi level are averaged over about 0.1 eV, so beside a steep edge they take in its tail.", "The rest of the states lies in shells that aren't named, such as most elements' outer s, or in no orbital, as between the atoms. Most metals' empty p shells aren't projected on, so their neighbours' counts and shares take in part of that weight.", "The d shell of Np is wide enough to take in part of the neighbours' states, so its weight in the filled states and at the Fermi level can be too high.", "The remaining notes are on the crystal's structure and ground state.", "A partly filled 5f shell has several states in r²SCAN, and a calculation can end in one that is up to 0.1 eV per atom above the lowest, with another gap and another ranking of the magnetic orders. In our tests, r²SCAN's volumes for metals with moments on uranium, plutonium or americium ran from 6% too small to 15% too large.", "The ground state's moments on neptunium are the spins alone, without the orbital moments that spin–orbit coupling brings. The real moments on neptunium, and their order, may be quite different, and in many such metals they vanish.", "DFT can miss strong correlation in the 5f bands of neptunium, so the real states at the Fermi level may be quite different.", "r²SCAN can give a metal moments that are too large, or that the real one lacks, and can choose the wrong order."], "caution": "The crystal's structure or ground state is in some doubt; see the notes after the results.", "structure": {"cell": {"a": 3.849, "b": 12.879, "c": 3.864}, "sites": [["Np", "4c", 0, 0.1592, 0.25], ["P", "4c", 0, 0.4571, 0.25], ["N", "4c", 0, 0.7472, 0.25]], "relaxed_in": "r²SCAN", "starting_structure": "a calculated one from the Alexandria database"}, "values": {"filled_shells": {"Np 6d": {"electrons_per_atom": 1.8, "centre_eV": -3.85, "lower_mark_eV": -6.3, "upper_mark_eV": -1.5}, "Np 5f": {"electrons_per_atom": 3.9, "centre_eV": -1.13, "lower_mark_eV": -3.3, "upper_mark_eV": -0.3}, "P 3p": {"electrons_per_atom": 3.2, "centre_eV": -3.82, "lower_mark_eV": -7.2, "upper_mark_eV": -1.2}, "N 2p": {"electrons_per_atom": 3.6, "centre_eV": -3.34, "lower_mark_eV": -4.7, "upper_mark_eV": -1.8}}, "states_at_the_fermi_level_per_eV_per_atom": 0.53, "mean_states_per_eV_per_atom_in_ranges_from_the_fermi_level": {"−1.5 to 0 eV": 0.79, "−0.3 to 0 eV": 0.68, "0 to 0.3 eV": 0.41, "0 to 1.5 eV": 0.82}, "shares_at_the_fermi_level_percent": {"Np 5f": 71, "P 3p": 10, "N 2p": 9, "Np 6d": 5, "the rest": 5}, "states_at_the_fermi_level_per_eV_per_atom_of_its_element": {"Np 6d": 0.086, "Np 5f": 1.11, "P 3p": 0.16, "N 2p": 0.14}}, "ground_state": {"method": "r²SCAN", "program": "our DFT code", "energy_above_hull_meV_per_atom": 123, "magnetic_order": "antiferromagnetic"}, "notes_on_the_results": {"notes": ["Within 1.5 eV of the Fermi level the density of states, per eV and atom and averaged over about 0.1 eV, is highest (1.96) at −0.65 eV. It stays above half of that from −0.83 to −0.43 eV. Within 1.5 eV of the Fermi level it is lowest (0.34) at −1.20 eV.", "The remaining notes are on the crystal's structure and ground state.", "Against the structure on which the magnetic orders were first compared, the lowest one's relaxation strains the crystal by up to 2.7% and shifts atoms by up to 0.06 Å."]}, "run_times": {"this_property": ["Our DFT code, r²SCAN single point with density of states (12 atoms, 243 k-points, 1,445-point k-mesh for the density of states, spin-polarised): 48 s on 16 vCPUs (Intel Xeon)."]}}